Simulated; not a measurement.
{"formula": "TiTaB2", "space_group": "Amm2", "property": "optical response and colour of a metal", "method": {"name": "r²SCAN", "program": "dft", "known_error": "In our tests on 21 metals, its reflectance near 633 nm missed the measured one by 4 percentage points in the median, but by 19 to 28 in copper, TiN and AuAl₂, and in an earlier test by 38 in VN."}, "notes": ["The spectrum is that of independent particles, without local fields or spin–orbit coupling. The free electrons' damping isn't calculated, but taken as 0.1 eV. The transitions between bands are smeared by 0.1 eV, and their lifetimes, which would smooth peaks and dips, are left out.", "A reflectance is a flat surface's at normal incidence, and the colour is that of its mirror reflection in daylight. They and ε are means over polarisations. The film is free-standing and has that mean ε, and the sunlight is AM1.5G. The sphere is far smaller than the wavelength, and a value for a range is a mean over photon energy. The dip is the lowest clear local minimum from 390 to 750 nm, and its place is only rough.", "The lowest plasmon is taken as the first energy at which ε₁ rises through zero with an ε₂ under 2, or under 5 if that zero is sharp. The strongest peak of energy loss can lie far higher. Over 8 eV ε₁ often grazes zero, so the plasmon can be many eV wide, and another zero could have counted. Its energy hasn't been tested against measurement."], "values": {"unscreened_plasma_energy_of_free_electrons_eV": 4.99, "least_unscreened_plasma_energy_over_polarisations_eV": 3.81, "polarisation_of_plasmon_and_onset": "along a", "lowest_plasmon_eV": 22.02, "interband_onset_eV": null, "reflectance_percent": {"450 nm": 42, "550 nm": 49, "633 nm": 50, "650 nm": 51}, "permittivity_at_633_nm": {"ε1": 6.4, "ε2": 20}, "dip_in_reflectance": {"wavelength_nm": 450, "reflectance_percent": 42}, "interband_ε2": {"0.5 eV": 14, "0.75 eV": 14, "1 eV": 16, "1.25 eV": 17, "1.5 eV": 17, "2 eV": 19, "3 eV": 15, "5 eV": 11}, "colour_CIELAB": {"L*": 75, "a*": 0, "b*": 6, "C*": 6}, "sunlight_absorbed_by_an_opaque_piece_percent": 47, "daylight_through_a_10_nm_film_percent": 24, "width_of_hyperbolic_range_eV": 0.0, "absorption_of_a_small_sphere_in_water_um2_per_um3": {"400 to 700 nm": 13, "700 to 1350 nm": 5.4}, "mean_interband_ε2_from_800_to_2500_nm": 16}, "structure": {"cell": {"a": 3.085, "b": 3.274, "c": 8.609}, "sites": [["Ti", "2a", 0, 0, 0], ["Ta", "2b", 0.5, 0, 0.2909], ["B", "2a", 0, 0, 0.7023], ["B", "2b", 0.5, 0, 0.5853]], "relaxed_in": "r²SCAN", "starting_structure": "a calculated one from the Open Quantum Materials Database"}, "ground_state": {"method": "r²SCAN", "program": "dft", "energy_above_hull_meV_per_atom": 0, "magnetic_order": "none"}, "notes_on_the_results": {"notes": ["The free electrons' plasma energy is 4.99 eV (6.7 along a, 4.0 along b and 3.8 along c). The plasmon is given for light polarised along a, where the crystal conducts best. That polarisation's ε₁ first rises through zero at 2.13 eV, but with an ε₂ of 12 that is too damped to count as a plasmon. The lowest zero that is sharp, or has little loss, is the plasmon at 22.02 eV.", "Up to 8 eV, the mean ε₂ of the transitions between bands has a local peak of 20 at 1.8 eV. For light polarised along a, the ε₂ of the transitions between bands is already over 1 at 0.3 eV, the lowest energy that is looked at, so no onset is given. A clear window, in which it stays under 1 just above the plasmon, is looked for only where the plasmon lies under 5 eV.", "At 633 nm, by axis, ε is −1.3 + 13i along a, 12 + 22i along b and 8.3 + 24i along c. Depending on the polarisation, it reflects 49% along a, 50% along b and 52% along c, a contrast of 4 points by the unrounded values.", "The absorption of a small sphere of it in water has no strong, clear peak between 0.5 and 5 eV, but rises to 45 μm² per μm³ by 5 eV. The sphere's plasmon needs ε₁ near −3.5 and a small ε₂.", "From 4.36 eV to 5.86 eV, ε₁ is negative for one polarisation and positive for another, and that is the widest of several such stretches. But to count as hyperbolic it has to be larger in size than ε₂ in both, and no such range is 0.05 eV wide. Within that stretch it comes nearest at 5.12 eV, where ε is −2.2 + 10i along a, −0.55 + 10i along b and 2.3 + 10i along c."]}, "run_times": {"this_property": ["r²SCAN single point with independent-particle optics (4 atoms, 1,350 k-points, 675-point k-mesh for the optics, 42 bands, k·p interpolation between the k-points): 32 s on 4 vCPUs (AMD EPYC)."]}}